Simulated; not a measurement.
{"formula": "Sr5Ir", "space_group": "Pmma", "property": "Mössbauer parameters", "of": {"nucleus": "193Ir"}, "method": {"name": "r²SCAN", "program": "our DFT code", "known_error": "In our tests its isomer shifts missed 7 measured ones by 0.12 mm/s on average, of a range of 2.5, but none was in an alloy."}, "notes": ["The parameters are for atoms at rest. They are calculated with harder PAW data than usual. Velocities are for the γ ray of 73 keV. The splitting has the sign of eQVzz, for the ground level's tabulated quadrupole moment Q of +751 mb (Stone, IAEA, INDC(NDS)-0833, 2021).", "The isomer shift is against Ir metal, from the density at the nucleus by a straight line that is fitted to the measured shifts of 7 sites. So few sites make the known error itself unsure, and five of them are complex ions, which we calculated in salts of our own choice. We have compared this nucleus's splitting with measurement in only one oxide, where they agreed.", "Spin–orbit coupling is left out, which can move the gradients at and beside Ir. In our tests it moved some heavy elements' by next to nothing, and Bi's in Bi₂Se₃ by over half.", "In our repeats, our DFT code's and VASP's largest splittings of this nucleus differed by over a quarter in 8 of 34 crystals."], "caution": "The crystal's structure or ground state is in some doubt; see the notes after the results.", "structure": {"cell": {"a": 11.581, "b": 4.469, "c": 9.988}, "sites": [["Sr", "2a", 0, 0, 0], ["Sr", "2e", 0.25, 0, 0.3883], ["Sr", "2f", 0.25, 0.5, 0.0322], ["Sr", "4j", 0.0912, 0.5, 0.6958], ["Ir", "2e", 0.25, 0, 0.8283]], "relaxed_in": "r²SCAN", "starting_structure": "a calculated one from the Alexandria database"}, "values": {"sites": {"Ir": {"isomer_shift_mm_per_s": 1.95}}}, "ground_state": {"method": "r²SCAN", "program": "our DFT code", "energy_above_hull_meV_per_atom": 83, "magnetic_order": "none"}, "notes_on_the_results": {"notes": ["By Löwdin's projections, Ir's d orbitals hold 8.38 electrons, and dxy + dx²−y² − (dxz + dyz)/2 − dz² is −0.03, with z along the axis of Vzz. These counts move charge from anions to cations, so they compare only between sites with like neighbours, and to about 0.03 electron. A positive imbalance makes Vzz more positive, but uneven p orbitals, which aren't counted, often outweigh it.", "The remaining notes are on the crystal's structure and ground state.", "Another structure of this formula, one built by analogy with a form of Ca₅Ir, in space group Pnma, lies 41 meV per atom below the crystal."]}, "run_times": {"this_property": ["Our DFT code, r²SCAN single point with electric field gradients, 2 runs (12 atoms, 800 eV cutoff): 39 s (192 k-points) and 90 s (400 k-points) on 16 vCPUs (Intel Xeon).", "Our DFT code, r²SCAN single point (12 atoms, 192 k-points): 23 s on 16 vCPUs (Intel Xeon).", "Together these used 41 vCPU-minutes."]}}